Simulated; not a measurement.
{"formula": "C14H12F2MnO6", "space_group": "P2_1/c", "property": "relaxed structure and formation energy", "method": {"name": "r²SCAN+rVV10", "program": "dft", "known_error": "On molecular and organic crystals with hydrogen in our tests, none with a Hubbard U, it put 14 formation energies 0.1 eV per atom below their measured enthalpies, and made volumes 5% too small, on average. Its competing phases and elements may have used any of our builds. Put on one zero, their energies agreed within 0.13 meV per atom in nine of ten, but about one magnetic run in fifty ended in another state."}, "notes": ["The hull is built from a list of measured and predicted phases of these elements, in the same method. Most of those were relaxed by a learned potential and then loosely by DFT, which in a few left the potential's cell as it was.", "In our tests the cohesive energies of 22 transition metals missed by 0.4 eV per atom on average, and a compound carries its elements' errors in proportion.", "The formation energy leaves out zero-point energy, which matters with so much hydrogen.", "An organic compound can lie far above the hull and still keep, since its bonds change only over high barriers.", "The groups are judged by their atoms' distances, and leave out bonds to metals.", "A label such as H1 counts that element's sites, in the structure's order.", "Our list of phases has no other structure of this formula, so none was compared.", "Without a U, the gap in r²SCAN+rVV10 of a compound with moments on an open d shell can be several times too narrow.", "r²SCAN+rVV10 can choose the wrong magnetic order, or give one to a crystal that really has none."], "caution": "Some of these results are doubtful; see the notes after them.", "values": {"formation_energy_eV_per_atom": -0.594, "energy_above_hull_meV_per_atom": 206, "cohesive_energy_eV_per_atom": 5.12, "band_gap_eV": 2.14, "density_g_per_cm3": 1.83, "volume_Å3_per_atom": 9.57, "magnetic_order": "antiferromagnetic", "kind_of_order_is_decided_in_this_method": true, "net_moment_μB_per_formula_unit": 0.0, "covalent_groups_of_non_metals_per_formula_unit": {"H2O": 2, "C7H4FO2": 2}, "dimensions_of_bonding": 2, "is_polar": false, "nearest_neighbours_Å": {"H–O": 0.98, "H–C": 1.08, "C–O": 1.26, "C–F": 1.35, "C–C": 1.38, "Mn–O": 2.13}, "neighbours": {"Mn": "6 O (2 at 2.13, 2 at 2.14 and 2 at 2.20 Å) [MnO₆ octahedron, angles 84 to 96°]", "H1 and H2": "1 O at 0.98 Å, facing 1 O at 1.79 to 1.87 Å (O–H···O 164 to 173°)", "H3, H4, H5 and H6": "1 C at 1.08 Å", "C1": "2 O at 1.26 and 1.27 Å (123° apart) and 1 C at 1.48 Å", "C2": "3 C (2 at 1.40 and 1 at 1.48 Å)", "C3, C4, C5 and C6": "1 H at 1.08 Å and 2 C at 1.38 to 1.40 Å (C–C–C 118 to 121°)", "C7": "1 F at 1.35 Å and 2 C at 1.38 Å", "O1": "2 H at 0.98 Å (105° apart) and 1 Mn at 2.20 Å", "O2 and O3": "1 C at 1.26 to 1.27 Å and 1 Mn at 2.13 to 2.14 Å (C–O–Mn 123 to 133°)", "F": "1 C at 1.35 Å"}, "lowest_mixture_of_other_formulas": [{"formula": "MnF2·4H2O", "space_group": "Pca2_1", "share_of_atoms": 0.429, "formation_energy_eV_per_atom": -1.44, "structure_is_by_analogy": true}, {"formula": "C", "share_of_atoms": 0.4}, {"formula": "H2O", "space_group": "R-3", "share_of_atoms": 0.171, "formation_energy_eV_per_atom": -1.067, "structure_is_from": "the Materials Project"}], "energy_above_that_mixture_meV_per_atom": 206}, "structure": {"cell": {"a": 14.227, "b": 6.531, "c": 7.251, "beta": 96.27}, "sites": [["Mn", "2a", 0, 0, 0], ["H", "4e", 0.0731, 0.1184, 0.4032], ["H", "4e", 0.0784, 0.1086, 0.6173], ["H", "4e", 0.2286, 0.0778, 0.9271], ["H", "4e", 0.2489, 0.0734, 0.391], ["H", "4e", 0.394, 0.0915, 0.09], ["H", "4e", 0.4122, 0.0597, 0.5631], ["C", "4e", 0.1329, 0.7454, 0.7984], ["C", "4e", 0.2296, 0.7484, 0.3983], ["C", "4e", 0.27, 0.5603, 0.4539], ["C", "4e", 0.2807, 0.5712, 0.9363], ["C", "4e", 0.3608, 0.5513, 0.5445], ["C", "4e", 0.371, 0.5771, 0.0303], ["C", "4e", 0.4087, 0.7336, 0.5813], ["O", "4e", 0.0742, 0.2046, 0.5132], ["O", "4e", 0.0842, 0.5906, 0.2884], ["O", "4e", 0.1022, 0.5775, 0.729], ["F", "4e", 0.4968, 0.7262, 0.6726]], "relaxed_in": "r²SCAN+rVV10", "before_relaxation": {"source": "a measured one from the Crystallography Open Database", "space_group": "P2_1/c", "cell": {"a": 14.507, "b": 6.611, "c": 7.371, "beta": 98.18}, "sites": [["Mn", "2a", 0, 0, 0], ["H", "4e", 0.066, 0.139, 0.425], ["H", "4e", 0.075, 0.13, 0.604], ["H", "4e", 0.234, 0.0629, 0.9285], ["H", "4e", 0.2505, 0.0483, 0.4008], ["H", "4e", 0.3885, 0.0748, 0.0792], ["H", "4e", 0.403, 0.0367, 0.5614], ["C", "4e", 0.1313, 0.7488, 0.7983], ["C", "4e", 0.2284, 0.7438, 0.3993], ["C", "4e", 0.2686, 0.5585, 0.4534], ["C", "4e", 0.2782, 0.578, 0.9383], ["C", "4e", 0.3595, 0.5508, 0.5439], ["C", "4e", 0.3686, 0.584, 0.0321], ["C", "4e", 0.4062, 0.7304, 0.5807], ["O", "4e", 0.0716, 0.2061, 0.515], ["O", "4e", 0.0829, 0.5908, 0.2904], ["O", "4e", 0.1024, 0.5833, 0.7277], ["F", "4e", 0.4951, 0.7232, 0.6699]]}}, "measured": ["Measured at 100 K: a = 14.507 Å, b = 6.611 Å, c = 7.371 Å and β = 98.18° (Acta Crystallographica E, 2011; COD 2230880). The relaxed volume is 4.3% smaller. In the measured cell, the relaxed fractional coordinates put every atom but H within 0.07 Å of its measured place, and every H within 0.25 Å. A measured place of H is often rough, above all where it was found with X-rays, which hardly see H and put it too near the atom that it is bonded to."], "notes_on_the_results": {"notes": ["DFT reaches this structure both by itself and after a learned potential has taken the relaxation's first steps. No distortion of lower symmetry was looked for, except any that an order of spins or orbitals brings, so the crystal may be unstable against one.", "The strongest bonds, judged by their lengths, form layers, and the shortest contact between those is H–F at 2.45 Å. Between atoms other than H it is C–F at 3.25 Å.", "The formation energy is relative to antiferromagnetic δ-Mn (lower in r²SCAN+rVV10 than its usual form), H₂ molecules, graphite, O₂ molecules and F₂ molecules.", "Whether the band gap is direct is left open, since the calculated cell is nearly 2 copies of a smaller one, whose bands it folds together."]}, "run_times": {"relaxation_and_ground_state": ["The learned potential PET-OMat, first guess at the structure, which DFT may not use (70 atoms): 24 s on 4 vCPUs (Intel Xeon).", "r²SCAN+rVV10 single point, 15 runs (spin-polarised): from 14 s (70 atoms, 12 k-points) to 35 s (140 atoms, 12 k-points, light settings) on 16 vCPUs (AMD EPYC), summing to 5.4 min.", "r²SCAN+rVV10 relaxation, 5 runs (70 atoms, spin-polarised): from 25 s (18 k-points, 2 steps) to 62 s (60 k-points, 3 steps) on 16 vCPUs (AMD EPYC), summing to 3.8 min.", "r²SCAN+rVV10 single point with band energies, 2 runs (70 atoms, 60 k-points, spin-polarised): 81 s (bands at 51 k-points) and 2.0 min (bands at 131 k-points) on 16 vCPUs (AMD EPYC).", "Together these used 3.4 vCPU-hours."]}}